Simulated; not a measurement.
{"layers_of": "C", "formula": "C", "series": "Only the coverage changes.", "face": "IrSi(011)", "about": "Part of a network of reactions for the thermal atomic layer deposition of IrSi on itself. The slab was cut from the crystal at rev-vdW-DF2's lattice (a = 5.556, b = 3.295, c = 6.265 Å), and is 7.4 Å thick, with its lowest 50% of atoms held and Si outermost. In rev-vdW-DF2 it had the lowest surface energy, by only 1 to 3%, of 38 endings of 9 low-index faces that aren't polar, each in its smallest cell, at chemical potentials midway between those of the film's equilibria with its two neighbouring solids. In rev-vdW-DF2's tests of this slab with Cl, CO and an adatom, a finer k-mesh than the energies' moved an energy of adsorption by up to 0.03 eV (1.6%), and more held layers by 0.07 eV (4.1%), where the percentages are of those energies' mean size.", "method": "Plane-wave PAW DFT in our DFT code. rev-vdW-DF2 made the structures and vibrations, from starts that learned potentials proposed, and r²SCAN+rVV10, optB88-vdW and RPBE are single points on those structures. optB88-vdW is close kin to rev-vdW-DF2, so their agreement shows little. RPBE has no dispersion, so it binds large fragments too weakly, to the slab and to each other. A star marks what is adsorbed. Energies are electronic, with no zero-point energy unless they say so. PET-MAD ran with D3 dispersion. The slab is Ir48Si48, with its lowest 48 atoms held, in a cell of 1.57 nm² by 22.5 Å, with a dipole correction. Its k-mesh is 2×2 shifted for structures and 2×2 shifted for energies, which are extrapolated from a Gaussian smearing of 0.2 eV. Each energy had a search for lower electronic states. rev-vdW-DF2's also tested for a magnet, and the other methods have spin only where it found one. Each layer is the lowest that was found with every copy whole and touching the slab, and with no atom of the slab over about 1.8 Å from its site. It has to repeat with the cell, so an order that doesn't fit is missed. Copies may not come within bonding distance, of about 1.25 single bonds, except by metal, Si or B atoms, or as bare P. Nothing here tests a layer against breaking up, or against a compound of the film.", "known_errors": ["Against 9 binding energies of H, O and small molecules on Ru, Rh and Ir, derived from measurements, the mean absolute error was 0.33 eV (29% of the mean size) in rev-vdW-DF2, 0.49 (43%) in r²SCAN+rVV10, 0.33 (29%) in optB88-vdW and 0.29 (25%) in RPBE. In rev-vdW-DF2, all of them were too strong. RPBE's error is mostly that of NH₃ and two alkanes, which it binds too weakly or not at all. In rev-vdW-DF2, 7 differences between them of over 0.2 eV (0.61 on average) were 25% off, and 100% had the right sign. So rev-vdW-DF2 missed our pass mark (0.2 eV and 25%, with differences under 50% off and 85% right in sign). Trends between faces are barely tested. No measured case had a halogen, a precursor or a large ligand, or was on Mo or a compound.", "Against the 7 densest layers seen in vacuum on Ru and Rh, the mean absolute error was 0.10 of a layer (17% of the mean size) in rev-vdW-DF2, 0.14 (23%) in r²SCAN+rVV10, 0.10 (17%) in optB88-vdW and 0.08 (14%) in RPBE. Ours end where one more molecule binds by under 30 kT, partly at assumed temperatures, and Cl's and Br's were 56% and 31% too dense in rev-vdW-DF2, though slow sticking may limit the measured ones. Against 2 measured falls of binding with coverage on Ru, the mean absolute error was 0.18 eV (41% of the mean size) in rev-vdW-DF2, 0.15 (34%) in r²SCAN+rVV10, 0.18 (40%) in optB88-vdW and 0.07 (16%) in RPBE. So rev-vdW-DF2 met our pass mark (20% in the layers, and 0.2 eV and 50% in the falls). No measured case was of a large ligand, or on Mo or a compound.", "For 42 random fragments and faces, a search twice as long from another seed differed by 0.010 eV a copy on average over 216 counts (4% of their mean change with coverage), and 0.24 at worst, where no atom of the slab had moved by over 0.8 Å. Where one had, it was 0.037 eV a copy on average over 69 counts (11% of their mean change with coverage), and 0.23 at worst.", "In 54 random cases with no spin in the narrower cells, VASP's r²SCAN+rVV10 gave the changes in a copy's mean energy with coverage within 0.011 eV of this program's on average (2.4% of their mean size), and 0.05 eV at worst."], "search": "At each count the learned potential PET-MAD began 64 to 96 relaxations, of ordered and random arrangements and of changes to the lowest. Another learned potential also ranked the lowest, with short anneals. DFT relaxed up to 4 of each count, and a lower one may exist.", "reaction": "CH4(g) → C* + 2 H2(g)", "how_to_read": "A further copy's energy is the mean for those added since the row before. Structures have z from the clean slab's highest atom. Only the last listed copy vibrates, with everything else still, and it needn't be a typical one.", "clean_face_in_rev-vdW-DF2": {"sides_Å": [[13.18, 0.0], [-5.57, 11.94]], "repeats_of_its_smallest_cell": 4, "work_function_eV": 4.95, "highest_atoms_Å": "Si 3.93 8.14 -1.54; Si -0.75 11.13 -1.54; Si 8.62 5.16 -1.54; Si 0.13 2.17 -1.54; Si 5.28 11.49 -1.54; Si 6.16 2.53 -1.54; Si -3.21 8.50 -1.54; Si 1.47 5.52 -1.54; Ir 6.87 0.32 -0.82; Ir 2.18 3.30 -0.82; Ir 5.99 9.27 -0.82; Ir -2.50 6.29 -0.82; Ir 1.63 7.85 -0.82; Ir -3.06 10.84 -0.82; Ir 6.31 4.87 -0.82; Ir 11.00 1.88 -0.82; Ir 7.51 11.87 -0.60; Ir 8.39 2.92 -0.60; Ir -0.98 8.88 -0.60; Ir 3.71 5.90 -0.60; Ir 3.34 10.33 -0.60; Ir 4.22 1.38 -0.60; Ir 8.02 7.35 -0.60; Ir -0.47 4.36 -0.60; Si 1.00 10.04 0.00; Si 1.89 1.09 0.00; Si 5.69 7.06 0.00; Si 10.38 4.07 0.00; Si 9.12 0.68 0.00; Si 4.43 3.66 0.00; Si 8.24 9.63 0.00; Si -0.25 6.65 0.00"}, "layers": [{"copies": 1, "per_nm²": 0.6, "each_further_copy_eV": {"rev-vdW-DF2": 2.89, "r²SCAN+rVV10": 2.96, "optB88-vdW": 2.97, "RPBE": 3.12, "range": "0.23 eV, 8% of their mean size (0.08 eV without RPBE)", "signs": "agree"}, "in_rev-vdW-DF2": {"copies_by_their_bonds": {"C to 2 Ir and 2 Si": 1}, "bonds_to_the_slab_Å": {"C–Ir": "2.17 to 2.18", "C–Si": "1.85 to 1.86"}, "mean_bader_charge_e": -1.6, "work_function_eV": 5.01, "largest_move_of_a_slab_atom_Å": 0.24, "the_last_copy's_wavenumbers_cm-1": "296 496 751", "structure_Å": "C -1.63 5.35 0.75"}}, {"copies": 4, "per_nm²": 2.5, "each_further_copy_eV": {"rev-vdW-DF2": 2.78, "r²SCAN+rVV10": 2.91, "optB88-vdW": 2.82, "RPBE": 2.99, "range": "0.21 eV, 7% of their mean size (0.13 eV without RPBE)", "signs": "agree"}, "mean_of_all_copies_eV": {"rev-vdW-DF2": 2.81, "r²SCAN+rVV10": 2.92, "optB88-vdW": 2.86, "RPBE": 3.02}, "in_rev-vdW-DF2": {"copies_by_their_bonds": {"C to 2 Ir and 2 Si": 4}, "bonds_to_the_slab_Å": {"C–Ir": "2.17 to 2.19", "C–Si": "1.84 to 1.86"}, "to_the_nearest_other_copy_Å": "5.55 to 5.56", "mean_bader_charge_e": -1.61, "work_function_eV": 5.16, "largest_move_of_a_slab_atom_Å": 0.29, "the_last_copy's_wavenumbers_cm-1": "292 487 767", "structure_Å": "C 6.80 8.28 0.72; C 2.12 11.26 0.72; C 3.00 2.30 0.72; C -1.69 5.29 0.72"}}, {"copies": 8, "per_nm²": 5.1, "mean_of_all_copies_eV": {"rev-vdW-DF2": 2.85, "r²SCAN+rVV10": 2.94, "optB88-vdW": 2.89, "RPBE": 3.13}, "in_rev-vdW-DF2": {"copies_by_their_bonds": {"C to 2 Ir and 2 Si": 8}, "bonds_to_the_slab_Å": {"C–Ir": "2.14 to 2.27", "C–Si": "1.82 to 1.85"}, "to_the_nearest_other_copy_Å": "3.61 to 3.62", "mean_bader_charge_e": -1.68, "work_function_eV": 4.88, "largest_move_of_a_slab_atom_Å": 0.9, "the_last_copy's_wavenumbers_cm-1": "323 450 831", "structure_Å": "C 2.48 1.99 0.73; C 6.28 7.96 0.73; C -4.37 10.55 0.73; C 5.00 4.58 0.73; C 9.69 1.59 0.73; C 0.31 7.56 0.73; C -2.21 4.97 0.73; C 1.59 10.94 0.73"}}, {"copies": 12, "per_nm²": 7.6, "mean_of_all_copies_eV": {"rev-vdW-DF2": 2.91, "r²SCAN+rVV10": 3.12, "optB88-vdW": 2.9, "RPBE": 3.21}, "in_rev-vdW-DF2": {"copies_by_their_bonds": {"C to 2 Ir and 2 Si": 7, "C to 2 Ir and 1 Si": 4, "C to 3 Ir and 1 Si": 1}, "bonds_to_the_slab_Å": {"C–Ir": "1.90 to 2.37", "C–Si": "1.81 to 2.12"}, "to_the_nearest_other_copy_Å": "2.68 to 3.62", "copies_under_a_slab_atom": 4, "mean_bader_charge_e": -1.33, "work_function_eV": 4.8, "largest_move_of_a_slab_atom_Å": 1.37, "the_last_copy_is_bonded": "C to 2 Ir and 1 Si", "the_last_copy's_wavenumbers_cm-1": "277 538 870", "structure_Å": "C -2.11 5.32 0.98; C 9.90 1.87 0.94; C 7.47 9.96 0.26; C 0.46 7.89 0.89; C 6.84 3.50 0.79; C -2.87 9.42 0.14; C 4.22 8.69 0.27; C 1.74 11.27 0.97; C 6.29 7.01 0.04; C 0.67 3.12 0.71; C 4.53 5.05 0.84; C -3.02 12.86 0.25"}}, {"copies": 16, "per_nm²": 10.2, "mean_of_all_copies_eV": {"rev-vdW-DF2": 2.9, "r²SCAN+rVV10": 3.15, "optB88-vdW": 2.89, "RPBE": 3.22}, "in_rev-vdW-DF2": {"copies_by_their_bonds": {"C to 2 Ir and 2 Si": 11, "C to 3 Ir and 2 Si": 4, "C to 2 Ir and 1 Si": 1}, "bonds_to_the_slab_Å": {"C–Ir": "1.85 to 2.47", "C–Si": "1.78 to 2.23"}, "to_the_nearest_other_copy_Å": "2.72 to 3.07", "copies_under_a_slab_atom": 9, "mean_bader_charge_e": -1.48, "work_function_eV": 4.54, "largest_move_of_a_slab_atom_Å": 1.53, "the_last_copy_is_bonded": "C to 2 Ir and 2 Si", "the_last_copy's_wavenumbers_cm-1": "417 485 749", "structure_Å": "C 7.28 8.37 1.04; C 3.65 3.06 1.04; C 11.09 -0.02 0.45; C 6.00 0.06 -0.26; C 4.47 8.42 0.28; C 0.39 9.03 0.99; C 10.07 2.76 0.87; C 6.47 3.25 0.32; C -1.02 5.65 0.76; C 2.79 11.64 1.07; C 5.27 5.80 0.82; C 9.22 5.43 0.39; C 1.71 6.96 -0.24; C -3.13 9.36 0.14; C -2.58 12.53 0.10; C 1.10 3.04 -0.34"}}, {"copies": 17, "per_nm²": 10.8, "mean_of_all_copies_eV": {"rev-vdW-DF2": 2.91, "r²SCAN+rVV10": 3.16, "optB88-vdW": 2.91, "RPBE": 3.23}, "in_rev-vdW-DF2": {"copies_by_their_bonds": {"C to 2 Ir and 2 Si": 11, "C to 3 Ir and 2 Si": 5, "C to 2 Ir and 1 Si": 1}, "bonds_to_the_slab_Å": {"C–Ir": "1.91 to 2.48", "C–Si": "1.82 to 2.24"}, "to_the_nearest_other_copy_Å": "2.52 to 2.98", "copies_under_a_slab_atom": 9, "mean_bader_charge_e": -1.5, "work_function_eV": 4.7, "largest_move_of_a_slab_atom_Å": 1.45, "the_last_copy_is_bonded": "C to 3 Ir and 2 Si", "the_last_copy's_wavenumbers_cm-1": "310 356 735", "structure_Å": "C 5.32 5.76 1.04; C -4.27 11.64 1.05; C 6.03 0.01 -0.27; C 1.63 6.70 -0.21; C -1.18 5.69 0.95; C -2.86 9.67 -0.26; C 4.93 8.47 0.11; C 2.81 11.50 1.10; C 0.48 8.91 0.99; C 9.79 2.70 0.97; C 9.28 5.42 0.11; C 5.48 11.98 0.51; C 7.60 8.52 1.17; C 6.16 3.19 0.25; C 3.49 2.34 1.06; C 3.39 4.61 -0.09; C 0.55 2.46 0.23"}}, {"copies": 18, "per_nm²": 11.4, "mean_of_all_copies_eV": {"rev-vdW-DF2": 2.96, "r²SCAN+rVV10": 3.22, "optB88-vdW": 2.96, "RPBE": 3.29}, "in_rev-vdW-DF2": {"copies_by_their_bonds": {"C to 2 Ir and 2 Si": 12, "C to 3 Ir and 2 Si": 4, "C to 3 Ir and 1 Si": 2}, "bonds_to_the_slab_Å": {"C–Ir": "1.97 to 2.44", "C–Si": "1.83 to 2.33"}, "to_the_nearest_other_copy_Å": "2.47 to 2.93", "copies_under_a_slab_atom": 11, "mean_bader_charge_e": -1.43, "work_function_eV": 4.6, "largest_move_of_a_slab_atom_Å": 1.61, "the_last_copy_is_bonded": "C to 3 Ir and 1 Si", "the_last_copy's_wavenumbers_cm-1": "349 501 708", "structure_Å": "C -0.94 5.63 1.03; C 1.58 6.86 -0.27; C 4.07 5.38 -1.01; C 10.11 2.73 0.82; C 5.42 11.89 0.35; C 5.14 5.97 1.13; C 6.12 -0.02 -0.27; C 6.56 3.95 -0.25; C 9.45 5.48 0.15; C -3.20 8.96 0.59; C 4.54 8.68 0.87; C 0.42 8.99 1.11; C 2.78 11.68 1.19; C 7.38 8.60 0.99; C -4.39 11.79 0.75; C 1.08 2.76 -0.27; C 3.67 2.64 1.02; C -1.82 11.29 0.04"}}], "denser_layers": "With 19 copies PET-MAD's relaxations left no such layer: two copies came within bonding distance (32 starts). DFT didn't try that count. So the last row is where the search ended, and a real layer may saturate before or after it.", "unevenness": "In rev-vdW-DF2 these counts lie above patches of a thinner and a denser layer: 12 (0.29 eV a cell). Either the copies gather into islands, or the denser layer rebuilds the face, or the cell or the search missed a lower arrangement.", "lower_structures": ["In rev-vdW-DF2, with 16 in the cell, a start in which one of the slab's atoms left its site ended 0.60 eV a cell lower, so that layer is at best metastable.", "In rev-vdW-DF2, with 17 in the cell, a start in which one of the slab's atoms left its site ended 0.52 eV a cell lower, so that layer is at best metastable.", "In rev-vdW-DF2, with 18 in the cell, a start in which one of the slab's atoms left its site ended 0.71 eV a cell lower, so that layer is at best metastable."], "whether_the_methods_agree_on_further_copies": {"margin_eV": 0.05, "on_each_member's_sign": {"agree": 2, "disagree": 0}, "on_each_pair's_order": {"agree": 0, "disagree": 0, "too_close_to_tell": 1}}, "doubts": ["Some of these results are doubtful; see the notes after them."], "notes_on_the_results": {"doubts": ["With 8, 12, 16, 17, 18 in the cell, atoms of the slab move by up to 1.6 Å, which the listed structures don't show. So those energies include a lifting of atoms or a rebuilding of the face, which wasn't searched for itself. They can lie several eV a cell above the lowest, so no further copy's energy is listed between such a row and the next."]}, "run_times": ["a search for a fragment's layers with the learned potential PET-MAD (116 atoms): 2,042 s on 16 vCPUs (AMD EPYC).", "anneals by molecular dynamics, and relaxations with a learned potential, and not DFT, 7 runs (97 to 114 atoms): 91 to 133 s each on one shared H100.", "relaxations with a learned potential, and not DFT, 7 runs (97 to 114 atoms): 1 to 3 s each on one shared H100.", "rev-vdW-DF2 relaxation of a slab in our DFT code, 26 runs (96 to 114 atoms): 55 to 436 s each on 16 vCPUs (AMD EPYC).", "rev-vdW-DF2 single point on a slab in our DFT code, with a search for lower electronic states, 9 runs (96 to 114 atoms): 24 to 401 s each on 16 vCPUs (AMD EPYC).", "r²SCAN+rVV10 single point on a slab in our DFT code, with a search for lower electronic states, 8 runs (96 to 114 atoms): 126 to 318 s each on 16 vCPUs (AMD EPYC, Intel Xeon).", "optB88-vdW single point on a slab in our DFT code, with a search for lower electronic states, 8 runs (96 to 114 atoms): 24 to 96 s each on 16 vCPUs (AMD EPYC, Intel Xeon).", "RPBE single point on a slab in our DFT code, with a search for lower electronic states, 8 runs (96 to 114 atoms): 22 to 55 s each on 16 vCPUs (AMD EPYC).", "rev-vdW-DF2 force constants of an adsorbate by finite differences in our DFT code, 7 runs (97 to 114 atoms): 161 to 235 s each on 16 vCPUs (AMD EPYC)."]}